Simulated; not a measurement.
{"formula": "Ge2TeSe", "space_group": "R-3m", "property": "surface energy and band edges", "of": {"face": "(0 0 0 1)", "terminations": ["half a plane of Ge, with Se at 1.56 Å beneath it as cut", "half a plane of Ge, with Te at 1.77 Å beneath it as cut"]}, "method": {"name": "r²SCAN on a slab, with HSE06 for the band edges that are marked so", "program": "dft", "known_error": "In our tests on ten faces, ionisation energies were on average 0.4 eV off in HSE06 and 0.8 in r²SCAN, and up to 1.1 and 1.7 too low (MgO), and seven faces' affinities 0.3 and 0.4 eV off on average, and up to 0.9 and 1.2; the surface energy is untested."}, "notes": ["The cut leaves half of one plane on each side, and a face that ends in a whole plane can have very different values.", "The cut breaks 10.3 Ge–Se (2.84 Å) and 10.3 Ge–Te (2.96 Å) bonds per nm², for the two new faces together.", "The slab's two sides differ, so its energy and stress are their means, and any pair of numbers is in the order of the terminations.", "The slab is bare and stoichiometric. A learned potential (PET-OMat) chose its cut and starting positions, from which r²SCAN relaxed it, with its middle held. A reconstruction may have been missed.", "The remaining notes are on the crystal's structure and ground state.", "The ground state's two gaps alone don't show whether spin–orbit coupling has inverted the bands.", "With spin–orbit coupling a gap in r²SCAN is usually too narrow, unless the bands are inverted, so it needn't be nearer the real one than the gap without."], "caution": "Some of these results are doubtful; see the notes after them.", "structure": {"cell": {"a": 4.108, "c": 20.02}, "sites": [["Ge", "6c", 0, 0, 0.2447], ["Te", "3a", 0, 0, 0], ["Se", "3b", 0, 0, 0.5]], "relaxed_in": "r²SCAN", "starting_structure": "a calculated one from the Materials Project", "slab": {"atoms": 24, "thickness_A": 20.0, "surface_cell": {"a": 4.11, "b": 7.12, "gamma": 90.0}}}, "values": {"mean_surface_energy_J_per_m2": null, "ionisation_energy_eV": [4.24, 4.23], "electron_affinity_eV": [3.97, 3.96], "ionisation_energy_hse06_eV": [4.33, 4.33], "electron_affinity_hse06_eV": [3.8, 3.8], "mean_tensile_surface_stress_averaged_over_directions_N_per_m": -0.1, "outer_atoms_move_out_from_slab_middle_A": [{"Ge": -0.22}, {"Ge": -0.33}]}, "ground_state": {"method": "r²SCAN", "program": "dft", "energy_above_hull_meV_per_atom": 97, "magnetic_order": "none"}, "notes_on_the_results": {"notes": ["Relaxed in a learned potential, the crystal would itself distort in this face's cell. That may have lowered the surface energy by up to 0.05 J/m², so it isn't given as a value. The slab's free planes may have distorted too, so its other values are less sure.", "The values leave out spin–orbit coupling, which takes the crystal's gap from 0.28 to 0.15 eV, and can move both band edges. If it inverts the bands, the real face may have states that cross the gap.", "The remaining notes are on the crystal's structure and ground state.", "In r²SCAN, a gap as narrow as this crystal's is often half the real one, or less."]}, "run_times": {"this_property": ["The learned potential PET-OMat, first guess at the structure, which DFT may not use (4 atoms): 9 s on 4 vCPUs (Intel Xeon).", "The learned potential PET-OMat, screening and relaxations of candidate slabs, 3 runs (at most 128 atoms): from 34 s (1 face) to 2.1 min (13 faces) on 16 vCPUs (AMD EPYC), summing to 3.3 min.", "r²SCAN relaxation in a fixed cell, 8 runs (cell with vacuum): from 12 s (20 atoms, 18 k-points, 6 steps) to 2.3 min (48 atoms, 12 k-points, 9 steps) on 16 vCPUs (AMD EPYC), summing to 6.5 min.", "r²SCAN single point, 11 runs: from 10 s (4 atoms, 336 k-points) to 51 s (4 atoms, 2,128 k-points) on 4 vCPUs (AMD EPYC), summing to 3.8 min.", "r²SCAN single point, 10 runs (cell with vacuum): from 15 s (24 atoms, 28 k-points) to 70 s (24 atoms, 112 k-points) on 16 vCPUs (AMD EPYC), summing to 5.8 min.", "r²SCAN single point with band energies, 4 runs (cell with vacuum): from 21 s (28 atoms, 28 k-points, bands at 26 k-points) to 1.9 min (48 atoms, 16 k-points, bands at 20 k-points) on 16 vCPUs (AMD EPYC), summing to 4.2 min.", "r²SCAN single point with band energies (4 atoms, 196 k-points, bands at 1 k-point): 3 s on 4 vCPUs (AMD EPYC).", "HSE06 single point with band energies, 2 runs (4 atoms, 196 k-points, bands at 5 k-points): 15 s each on 16 vCPUs (AMD EPYC).", "HSE06 single point, 3 runs (cell with vacuum): from 2.9 min (20 atoms, 8 k-points) to 2.1 h (32 atoms, 8 k-points) on 16 vCPUs (AMD EPYC), summing to 2.2 h.", "Together these used 41 vCPU-hours.", "These runs were for 5 cuts of its faces together."]}}